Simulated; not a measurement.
{"formula": "MgAl2I8", "space_group": "C2/m", "property": "refractive index and optical absorption", "method": {"name": "r²SCAN+rVV10 by independent particles, moved to HSE06's gap, without excitons, local fields, phonons or spin–orbit coupling", "program": "dft", "known_error": "In our tests on 54 crystals with direct gaps over 1.2 eV, it missed the refractive index measured below the gap by 3% on average, while Abbe numbers were about a quarter too high, and absorption near the edge was often only half the measured."}, "notes": ["Local fields would lower the index and the absorption most for light polarised perpendicular to its chains. If p, d or f levels of I form a band edge, spin–orbit coupling mixes them, which can brighten a weak or forbidden transition, though not one that parity forbids, and can shrink the spread between polarisations.", "The onsets share the error of HSE06's gap. In our tests on 150 semiconductors to which it gave 1 to 4 eV, HSE06 missed the measured gap by 0.3 eV on average, and was up to about 1 eV too narrow in ionic ones.", "Coordinates of k are in the reciprocal axes of the conventional cell.", "The remaining notes are on the crystal's structure and ground state.", "The gap of a halide in r²SCAN+rVV10 is typically 25 to 35% too narrow, by our tests.", "With spin–orbit coupling a gap in r²SCAN+rVV10 is usually too narrow, so it needn't be nearer the real one than the gap without."], "caution": "Some of these results are doubtful; see the notes after them.", "values": {"refractive_index_at_long_wavelengths": 2.0, "electronic_permittivity": 4.0, "refractive_index_at_589_nm": 2.07, "refractive_index_at_589_nm_by_polarisation": {"along b": 2.02, "at 22° from a": 2.08, "at 20° from c": 2.09}, "birefringence_at_long_wavelengths": 0.064, "birefringence_at_589_nm": 0.074, "abbe_number": 22, "onset_of_direct_absorption_at_1_per_μm_eV": 3.99, "onset_above_band_gap_eV": 0.24, "onset_of_direct_absorption_at_10_per_μm_eV": 4.8, "direct_absorption_at_589_nm_per_μm": 0, "efficiency_of_an_ideal_solar_cell_0.5_μm_thick_by_direct_absorption_percent": 0.1}, "structure": {"cell": {"a": 14.535, "b": 8.722, "c": 6.847, "beta": 91.97}, "sites": [["Mg", "2a", 0, 0, 0], ["Al", "4i", 0.1741, 0, 0.6216], ["I", "4i", 0.1739, 0, 0.2482], ["I", "4i", 0.3391, 0, 0.7378], ["I", "8j", 0.0843, 0.2297, 0.7571]], "relaxed_in": "r²SCAN+rVV10", "starting_structure": "a calculated one from the Alexandria database"}, "ground_state": {"method": "r²SCAN+rVV10", "program": "dft", "energy_above_hull_meV_per_atom": 7, "magnetic_order": "none"}, "notes_on_the_results": {"notes": ["Every transition is moved up by 0.51 eV, which makes the least direct gap 3.81 eV, as in HSE06. The band gap in HSE06 is 3.74 eV, and without phonons nothing is absorbed between the two.", "The transition across r²SCAN+rVV10's least direct gap, at a point near k = (0.03, 0, 0.42), is weak: its Kane energy 2|p|²/m is 0.18 eV, as a mean over polarisations. The first transition at that point whose mean Kane energy is 1 eV or more lies 1.37 eV higher.", "Some polarisation reaches 1 per μm at 3.87 eV, and at 4.13 eV all of them do, a spread of 0.25 eV. The first polarisation lies along b and the last at 3° from a, 90° apart. In between, the strongest absorption falls back to 1.8 per μm, at 4.07 eV.", "Up to 11 eV, the mean ε₂, smoothed by 0.1 eV, has a peak of 8.0 at 7.6 eV.", "Spin–orbit coupling, which is left out, narrows the least direct gap by 0.25 eV, and may move the onsets by as much.", "The remaining notes are on the crystal's structure and ground state.", "The crystal's relaxation moved far from the starting structure.", "The crystal lies 7 meV per atom above another structure of this formula, one built by analogy with a form of MgAl₂Cl₈, in space group C2/c."]}, "run_times": {"this_property": ["HSE06 single point with band energies (11 atoms, 18 k-points, bands at 7 k-points): 33 s on 16 vCPUs (Intel Xeon).", "r²SCAN+rVV10 single point with independent-particle optics (11 atoms, 48 k-points, 149 bands, k·p interpolation between the k-points): 1.8 min on 4 vCPUs (Intel Xeon).", "r²SCAN+rVV10 single point with independent-particle optics (11 atoms, 48 k-points, 1 k-point for the optics, 29 empty bands): 50 s on 4 vCPUs (Intel Xeon).", "Together these used 19 vCPU-minutes."]}}